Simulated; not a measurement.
{"formula": "BaPtBi", "space_group": "P-6m2", "property": "magnetic moments under pressure", "method": {"name": "r²SCAN+rVV10, from cells of slightly less and more volume with the shape and atoms relaxed, at 0 K", "program": "dft", "known_error": "In our tests of r²SCAN on three strongly magnetic metals, the net moment's fall with pressure was within 12% of the measured one in two of them, but three times too small in YFe₂, and in 29 crystals whose d ln m/d ln V was 1 or more, another meta-GGA found no magnetic order in half, and typically differed by a factor of two in the rest."}, "notes": ["The values leave out spin–orbit coupling."], "caution": "The crystal's structure or ground state is in some doubt; see the notes after the results.", "structure": {"cell": {"a": 4.702, "c": 14.467}, "sites": [["Ba", "1a", 0, 0, 0], ["Ba", "2g", 0, 0, 0.3327], ["Pt", "1d", "1/3", "2/3", 0.5], ["Pt", "2i", "2/3", "1/3", 0.1689], ["Bi", "1f", "2/3", "1/3", 0.5], ["Bi", "2h", "1/3", "2/3", 0.1629]], "relaxed_in": "r²SCAN+rVV10", "starting_structure": "a calculated one from the Alexandria database"}, "values": {"log_moment_slope_with_log_volume": null, "hydrostatic_bulk_modulus_GPa": 51.7}, "ground_state": {"method": "r²SCAN+rVV10", "program": "dft", "energy_above_hull_meV_per_atom": 15, "magnetic_order": "ferromagnetic", "kind_of_order_is_decided_in_this_method": false}, "notes_on_the_results": {"notes": ["With 2% less and more volume (steps of 0.02 in ln V), and the shape and atoms relaxed, in the same magnetic order, the pressure changes by +1.07 and −1.00 GPa, which is a bulk modulus of 51.7 GPa. Each 1% of volume changes a by 0.15% and c by 0.70%.", "The moments are too weak for a slope, at 0.032 μB per atom. From the squeezed cell to the stretched one, the integral of the spin density's size is 0.033, 0.032 and 0.030 μB per atom.", "The remaining notes are on the crystal's structure and ground state.", "Another structure of this formula, one built by analogy with a form of BaPtSb, in space group P-6m2 too but with its atoms arranged differently, lies 5 meV per atom below the crystal.", "The magnetic order is undecided, since a rougher run with opposed spins, which are slight within the atomic spheres, ended near or below parallel spins and wasn't followed up. DFT often gives a metal weak moments that the real one lacks, so this one's may not be real."]}, "run_times": {"this_property": ["r²SCAN+rVV10 relaxation in a fixed cell, 7 runs (9 atoms, 484 k-points, spin-polarised): from 18 s (1 step) to 34 s (2 steps) on 16 vCPUs (AMD EPYC), summing to 3.3 min."]}}